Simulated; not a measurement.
{"material": "amorphous Cu₇₂Nb₂₈", "family": "amorphous metals", "design": {"base": "Cu", "second": "Nb", "second_percent": 28, "third": null, "third_percent": 0, "fourth": null, "fourth_percent": 0}, "nominal_atomic_percent": {"Cu": 72.0, "Nb": 28.0}, "method": "The learned potential PET-MAD-S 1.6 cooled 6 melts of about 100 atoms (starting temperature 1700 to 1900 K) at 13 to 15 K/ps, with its pressure corrected to DFT's, to 45% of their starting temperature, and then to 300 K in a few ps. r²SCAN then relaxed each glass's atoms and volume at 0 K. So fast a quench leaves more disorder than a real glass has, and the composition may really crystallise or unmix. VASP then calculated the cells in r²SCAN at one k-point, without spin. A cell counts as relaxed if no force is over 0.15 eV/Å. For the moduli, our DFT code relaxed the atoms of each cell further, to a tolerance of 0.01 eV/Å, in r²SCAN at one k-point, at VASP's volume and with spin treated as in VASP. In the cells that gave moduli, atoms moved by up to 1.40 Å, so some of the moduli are of a slightly different structure from the other values'. Our DFT code then relaxed the atoms again under each of six strains, at ±1%. A cell gives no moduli if an atom then moves by over 0.15 Å. The cells that stay elastic may be stiffer than the others. One k-point is coarse for a metal, so a finer mesh could move the moduli either way. The moduli are Voigt's averages, an upper bound. Neighbours are counted within the mean of their solid-angle shells, and their means are over the atoms. The mean bond length averages each kind of bond's median. The formation energy is from the elements' crystals and molecules, whose runs had their own cutoff and k-meshes, with no correction.", "check_against_measurements": {"summary": "Against measurements on amorphous metals, this method's mean error, and its root-mean-square error in a change, were: density 3% high and 9% (31 cases); Young's modulus 9% low and 17% (58 cases, and 2 with no value). Over amorphous materials of all sorts, they were 1% high and 2% for 50 bond lengths, and 1% high and 13% for 53 coordination numbers. No formation energy or thermal conductivity was compared. Magnetisations were compared almost only for alloys rich in Fe, Co and Ni. The spins start parallel, so a dilute alloy can keep a moment here and really be no ferromagnet, as Co₄₅Y₅₅ did, with 0.12 T. Moduli for which DFT relaxed the atoms under strain, as here, weren't compared with measurements. In those that were, a learned potential proposed how the atoms shift, which relaxes them less fully, and so gives stiffer values. So this record's method is probably further below measured moduli, on average, than that comparison shows.", "properties": {"density": {"bar": "missed, with an error in a change of 9%, against a bar of 5.5% and 80% for predicting no change", "least_change_taken_as_resolved": "10%"}, "Young's modulus": {"bar": "unchecked", "least_change_taken_as_resolved": "22%"}}}, "caution": "Some of these results are doubtful; see the notes after them.", "density_g_per_cm3": {"mean": 8.754, "standard_error": 0.009, "cells": 6}, "youngs_modulus_gpa": {"mean": 91.101, "standard_error": 2.204, "cells": 4}, "mean_coordination": {"mean": 12.287, "standard_error": 0.058, "cells": 6}, "mean_bond_length_angstrom": {"mean": 2.673, "standard_error": 0.001, "cells": 6}, "formation_energy_ev_per_atom": {"mean": 0.139, "standard_error": 0.003, "cells": 6}, "reuss_lower_bound_on_youngs_modulus_gpa": 84.305, "neighbours": {"Cu": {"Cu": {"number": 8.736, "median_distance_angstrom": 2.533}, "Nb": {"number": 3.1, "median_distance_angstrom": 2.77}}, "Nb": {"Cu": {"number": 7.97, "median_distance_angstrom": 2.77}, "Nb": {"number": 5.476, "median_distance_angstrom": 2.965}}}, "notes_on_the_results": {"known_limit": "A later test found that the cells of amorphous Cu₇₂Nb₂₈ have partly unmixed. On average, Cu is 86% of the atoms in a cell's richer half and 56% in the other, where a random mix would give about 80% and 64%. The means over the cells may therefore depend on their size, and needn't be a uniform film's.", "remarks": ["Cell 1 gave no elastic constants. An atom moved by over 0.15 Å under a strain of 1%, which doesn't count as elastic.", "Cell 3 gave no elastic constants. An atom moved by over 0.15 Å under a strain of 1%, which doesn't count as elastic."]}, "run_times": ["tight r²SCAN relaxation in our DFT code, 6 runs (100 atoms): 35 to 88 s each on 16 vCPUs (AMD EPYC, Intel Xeon).", "r²SCAN relaxations in our DFT code at a strain of each sign, 27 runs (100 atoms): 57 to 244 s each on 16 vCPUs (AMD EPYC, Intel Xeon)."]}